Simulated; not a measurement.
{"formula": "Gd3Ni6Ga2", "space_group": "Im-3m", "property": "plasma frequency and Fermi velocity", "method": {"name": "r²SCAN", "program": "The DFT code and BoltzTraP2 26.3.1", "known_error": "In our tests on 28 metals, its plasma frequencies missed the measured ones by 13% in the median and were mostly too high, most of all in the magnets Fe and FeSn, at 1.7 and 2.6 times the measured."}, "notes": ["BoltzTraP2 interpolated the bands from 165 irreducible k-points. The sums over the Fermi surface are at 300 K, without spin–orbit coupling. The plasma frequency is Drude's, unscreened. All electrons are taken to have one mean free path λ, which isn't calculated. Correlations that make electrons heavier are left out.", "These are the figures of the magnetic order that is given, and can change much with that order.", "The remaining notes are on the crystal's structure and ground state.", "r²SCAN can choose the wrong magnetic order in a metal."], "caution": "The crystal's structure or ground state is in some doubt; see the notes after the results.", "values": {"plasma_frequency_eV": 1.99, "rms_fermi_velocity_1e5_m_per_s": 2.62, "resistivity_times_mean_free_path_1e-16_ohm_m2": 34.5, "spin_polarisation_of_current_percent": 8}, "structure": {"cell": {"a": 8.884}, "sites": [["Gd", "12e", 0.2927, 0, 0], ["Ni", "24h", 0, 0.3348, 0.3348], ["Ga", "8c", 0.25, 0.25, 0.25]], "relaxed_in": "r²SCAN", "starting_structure": "a calculated one from the Materials Project"}, "ground_state": {"method": "r²SCAN", "program": "dft", "energy_above_hull_meV_per_atom": 0, "magnetic_order": "ferromagnetic", "kind_of_order_is_decided_in_this_method": false}, "notes_on_the_results": {"notes": ["The mean plasma frequency is 1.46 eV for the majority spin and 1.35 eV for the minority spin, which add in squares. In these sums the two spins have 0.21 and 0.14 states per eV and atom, with root-mean-square velocities of 2.51 and 2.78 × 10⁵ m/s. With one relaxation time, the current's spin polarisation is 8%, in favour of the majority spin.", "The remaining notes are on the crystal's structure and ground state.", "The magnetic order is undecided, since the lowest states are too close to rank with confidence."]}, "run_times": {"this_property": ["r²SCAN single point with band energies, 10 runs (22 atoms, 256 k-points, spin-polarised): from 34 s (bands at 16 k-points) to 2.1 min (bands at 160 k-points) on 16 vCPUs (AMD EPYC), summing to 14 min.", "BoltzTraP2, band interpolation and Boltzmann transport, 4 runs (22 atoms, 25 bands): from 6 s (16 irreducible k-points) to 7 s (165 irreducible k-points) on 4 vCPUs (AMD EPYC), summing to 26 s.", "Together these used 3.7 vCPU-hours."]}}